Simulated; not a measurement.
{"material": "amorphous Si₂₂Se₇₈", "family": "selector and phase-change alloys", "design": {"base": "Se", "second": "Si", "second_percent": 22, "third": null, "third_percent": 0, "fourth": null, "fourth_percent": 0}, "nominal_atomic_percent": {"Se": 78.0, "Si": 22.0}, "method": "One cell of this glass, which learned potentials quenched from the melt and DFT then relaxed. One cell's values scatter about the glass's. The melts were cooled under a load, which was chosen to bring six trial glasses near their measured densities. So fast a quench leaves more disorder than a real glass has, and the composition may really crystallise or unmix. VASP then calculated the cells in r²SCAN+rVV10 at one k-point, without spin. A cell counts as relaxed if no force is over 0.15 eV/Å. A learned potential proposes how the ions follow a strain or a field, and directions in which it slides are pinned. That can leave one cell's modulus a fifth too high. The moduli are Voigt's averages, an upper bound. Neighbours are counted within 0.4 Å of the sum of their covalent radii but not across four-membered rings, and their means are over the atoms. The mean bond length averages each kind of bond's median. The formation energy is from the elements' crystals and molecules, whose runs had their own cutoff and k-meshes, with no correction. The electrons' responses are plain r²SCAN's. The spectrum is of independent electrons on a finer mesh, with the empty bands raised by HSE06's shift. Tauc's line is fitted where α is 100,000 to 400,000 per cm. The index is at 1550 nm, from that spectrum alone. The index leaves out the defects' absorption, below the Tauc gap or under 0.25 eV in r²SCAN. A nearly gapless cell's index can be a fifth from the others'.", "check_against_measurements": {"summary": "Against measurements on chalcogenide films and glasses, this method's mean error, and its root-mean-square error in a change, were: density 3% low and 4% (32 cases, and 1 with no value); Young's modulus 14% low and 20% (32 cases); index 7% high and 11% (18 cases); dielectric constant κ 4% high and 24% (8 cases, and 2 with no value); Tauc gap 22% low and 29% (27 cases). Over amorphous materials of all sorts, they were 1% high and 2% for 50 bond lengths, and 1% high and 13% for 53 coordination numbers. Between like materials the Tauc gap did no better than predicting no change. There were too few cases to judge dielectric constant κ. No formation energy or thermal conductivity was compared.", "properties": {"density": {"bar": "met", "least_change_taken_as_resolved": "10%"}, "Young's modulus": {"bar": "missed, with an error in a change of 20%, against a bar of 13% and 44% for predicting no change", "least_change_taken_as_resolved": "22%"}, "refractive index": {"bar": "missed, with an error in a change of 11%, against a bar of 3.5% and 22% for predicting no change", "least_change_taken_as_resolved": "13%"}, "mean bond length": {"bar": "missed, with an error in a change of 2.7% among films, against a bar of 2% and 22% for predicting no change", "least_change_taken_as_resolved": "4%"}, "mean coordination number": {"bar": "missed, with an error in a change of 13% (15% among films), against a bar of 10% and 69% for predicting no change", "least_change_taken_as_resolved": "17%"}}, "failed": {"Tauc gap, between like materials": "an error in a change of 29%, against a bar of 9% and 24% for predicting no change"}}, "atoms_in_the_cell": {"Se": 78, "Si": 22}, "density_g_per_cm3": 3.627, "youngs_modulus_gpa": 9.697, "mean_coordination": 2.44, "mean_bond_length_angstrom": 2.308, "formation_energy_ev_per_atom": -0.249, "static_dielectric_constant": 6.004, "refractive_index": 2.218, "bulk_modulus_gpa": 8.644, "shear_modulus_gpa": 3.693, "electronic_dielectric_constant": 5.019, "hse06_gap_between_levels_at_gamma_ev": 2.167, "failures": [], "structure_from_the_learned_potential": {"cubic_cell_side_angstrom": 14.568, "positions_angstrom": {"Se": [[4.292, 4.895, 7.228], [1.071, 0.44, 3.27], [9.118, 11.403, 8.818], [3.507, 5.436, 5.065], [11.838, 9.603, 13.048], [14.353, 7.003, 9.762], [6.13, 0.028, 13.487], [4.021, 11.415, 13.607], [6.685, 11.933, 2.047], [7.897, 11.638, 12.911], [13.388, 10.376, 11.561], [3.834, 7.478, 1.481], [8.038, 7.795, 8.534], [6.846, 1.203, 8.355], [14.255, 2.276, 14.539], [12.245, 5.727, 14.392], [12.725, 14.536, 11.851], [10.433, 1.565, 7.675], [2.16, 10.161, 10.528], [2.549, 0.71, 12.532], [8.084, 14.447, 5.101], [0.374, 13.093, 0.073], [8.443, 4.264, 9.076], [14.291, 0.242, 8.31], [12.398, 3.26, 4.739], [4.739, 12.562, 3.209], [9.822, 0.033, 14.456], [8.299, 9.588, 10.043], [2.368, 4.33, 8.502], [11.095, 9.705, 5.652], [9.939, 8.452, 4.059], [4.617, 9.174, 5.225], [5.553, 12.642, 6.785], [0.025, 3.303, 11.062], [6.304, 5.044, 9.806], [10.69, 11.942, 5.011], [9.05, 0.187, 11.034], [1.359, 8.434, 4.216], [7.9, 3.37, 5.439], [12.26, 6.301, 3.253], [13.037, 3.538, 9.282], [5.134, 12.54, 10.479], [1.55, 13.464, 11.367], [10.275, 3.274, 2.09], [4.662, 1.381, 5.092], [11.341, 11.705, 14.106], [0.95, 5.172, 1.867], [6.124, 6.591, 13.109], [14.019, 11.378, 3.138], [4.442, 3.922, 0.161], [11.659, 1.26, 5.65], [2.488, 7.984, 7.771], [9.034, 6.696, 1.144], [2.27, 6.467, 13.078], [7.68, 8.968, 4.416], [1.58, 0.987, 7.12], [11.181, 3.005, 12.583], [10.945, 6.541, 10.939], [10.444, 10.971, 1.578], [2.695, 0.892, 1.605], [12.992, 11.28, 8.211], [3.45, 0.742, 8.578], [7.358, 5.524, 2.333], [13.152, 13.248, 6.957], [0.036, 8.41, 0.855], [0.938, 9.586, 12.452], [11.24, 5.961, 7.505], [3.547, 11.712, 7.579], [0.052, 3.742, 5.398], [12.18, 14.261, 2.527], [2.013, 11.877, 5.822], [3.027, 11.185, 2.346], [5.506, 3.36, 11.208], [6.894, 9.625, 2.291], [8.07, 3.362, 13.774], [14.372, 5.966, 6.172], [6.752, 1.767, 2.111], [11.239, 11.91, 9.671]], "Si": [[10.695, 0.8, 12.465], [6.825, 1.666, 4.384], [10.881, 5.429, 1.625], [1.11, 6.197, 8.07], [5.787, 12.488, 12.668], [1.772, 6.943, 0.688], [11.84, 12.066, 3.039], [12.485, 5.749, 9.417], [3.212, 11.929, 11.526], [2.776, 10.224, 4.401], [2.99, 7.611, 5.581], [8.385, 1.508, 6.692], [9.618, 6.227, 9.1], [4.211, 6.154, 14.228], [6.088, 4.303, 13.212], [8.075, 3.529, 1.485], [13.666, 6.411, 1.47], [8.233, 13.906, 12.993], [14.308, 13.452, 2.218], [13.271, 2.105, 12.481], [1.264, 0.61, 14.422], [5.131, 0.323, 7.097]]}}, "structure_relaxed_by_dft": {"cubic_cell_side_angstrom": 14.585, "positions_angstrom": {"Se": [[4.327, 4.978, 7.265], [1.078, 0.492, 3.227], [9.184, 11.48, 8.752], [3.483, 5.432, 5.1], [11.829, 9.617, 12.988], [14.355, 6.981, 9.854], [6.115, 0.094, 13.442], [3.996, 11.516, 13.666], [6.626, 11.918, 2.088], [7.863, 11.697, 12.949], [13.458, 10.417, 11.595], [3.882, 7.402, 1.522], [8.075, 7.861, 8.507], [6.871, 1.222, 8.36], [14.365, 2.32, 14.507], [12.266, 5.744, 14.425], [12.762, 14.523, 11.921], [10.451, 1.48, 7.697], [2.246, 10.014, 10.63], [2.489, 0.655, 12.457], [8.079, 14.453, 5.094], [0.34, 13.109, 0.065], [8.431, 4.347, 8.944], [14.299, 0.19, 8.333], [12.401, 3.275, 4.821], [4.692, 12.515, 3.258], [9.823, 0.053, 14.501], [8.335, 9.69, 9.979], [2.439, 4.375, 8.586], [11.102, 9.745, 5.662], [9.925, 8.465, 4.092], [4.552, 9.168, 5.218], [5.571, 12.701, 6.746], [0.058, 3.191, 10.958], [6.343, 5.098, 9.819], [10.644, 11.969, 5.022], [9.103, 0.197, 11.068], [1.279, 8.437, 4.248], [7.954, 3.356, 5.429], [12.269, 6.295, 3.279], [13.024, 3.524, 9.262], [5.089, 12.536, 10.483], [1.503, 13.392, 11.359], [10.285, 3.264, 2.104], [4.675, 1.444, 5.088], [11.297, 11.668, 14.106], [0.945, 5.192, 1.904], [6.102, 6.551, 13.084], [14.031, 11.425, 3.191], [4.426, 3.856, 0.089], [11.711, 1.228, 5.686], [2.42, 8.015, 7.782], [9.053, 6.665, 1.101], [2.268, 6.499, 13.127], [7.647, 8.922, 4.441], [1.507, 1.218, 7.309], [11.249, 3.008, 12.609], [10.93, 6.566, 10.945], [10.478, 10.984, 1.62], [2.74, 0.823, 1.574], [13.041, 11.258, 8.18], [3.488, 0.812, 8.589], [7.36, 5.523, 2.291], [13.251, 13.209, 6.898], [0.044, 8.431, 0.896], [0.947, 9.547, 12.526], [11.283, 5.969, 7.512], [3.566, 11.793, 7.567], [0.055, 3.728, 5.417], [12.211, 14.315, 2.546], [2.036, 11.944, 5.802], [2.949, 11.195, 2.343], [5.583, 3.338, 11.151], [6.916, 9.609, 2.319], [8.094, 3.346, 13.764], [14.427, 5.933, 6.242], [6.749, 1.781, 2.1], [11.303, 11.963, 9.624]], "Si": [[10.737, 0.798, 12.516], [6.844, 1.676, 4.374], [10.894, 5.418, 1.638], [1.118, 6.194, 8.155], [5.758, 12.55, 12.67], [1.786, 6.96, 0.728], [11.852, 12.111, 3.075], [12.495, 5.743, 9.451], [3.192, 11.879, 11.558], [2.713, 10.229, 4.402], [2.924, 7.606, 5.592], [8.413, 1.484, 6.695], [9.64, 6.287, 9.076], [4.211, 6.108, 14.248], [6.099, 4.261, 13.19], [8.091, 3.525, 1.461], [13.679, 6.426, 1.497], [8.235, 13.962, 13.024], [14.33, 13.492, 2.224], [13.332, 2.09, 12.478], [1.28, 0.585, 14.413], [5.144, 0.367, 7.089]]}}, "run_times": ["melt and quench on a learned NEP in LAMMPS, and an anneal on PET-MAD-S 1.6, 6 runs (100 atoms): 1,118 to 1,559 s each on 4 vCPUs (AMD EPYC).", "r²SCAN+rVV10 relaxation in VASP, 6 runs (100 atoms): 556 to 1,895 s each on 16 vCPUs (AMD EPYC).", "r²SCAN response to a field in VASP, 4 runs (100 atoms): 991 to 2,544 s each on 16 vCPUs (AMD EPYC, Intel Xeon).", "r²SCAN+rVV10 force constants in VASP, 4 runs (100 atoms): 548 to 1,164 s each on 16 vCPUs (AMD EPYC, Intel Xeon).", "r²SCAN+rVV10 elastic constants in VASP, 6 runs (100 atoms): 873 to 1,424 s each on 16 vCPUs (AMD EPYC).", "HSE06 levels in VASP, 4 runs (100 atoms): 132 to 187 s each on 16 vCPUs (AMD EPYC, Intel Xeon).", "r²SCAN optical spectrum in VASP, 4 runs (100 atoms): 387 to 1,063 s each on 16 vCPUs (AMD EPYC, Intel Xeon)."]}